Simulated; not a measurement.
{"formula": "C14H28N12O10", "space_group": "P-1", "property": "orbital make-up of the electronic states", "method": {"name": "r²SCAN+rVV10, with Löwdin's projections of the states", "program": "our DFT code", "known_error": "In our tests on 61 crystals, our DFT code and VASP agreed within 0.05 eV on a centre and 1 point on a share nine times in ten, but another choice of orbitals often changes a share by 10 to 60% of itself, and typically moves a centre by 0.1 eV, or by 0.3 for an early metal's d and 0.7 for a metal's p."}, "notes": ["Our DFT code projects the states on free atoms' orbitals, made orthogonal by Löwdin's method, and our own script averages over energy, so counts and shares are approximate.", "A shell's centre is the mean energy of the middle 80% of its filled states, over all its element's atoms, and its marks are the means around their 10% and 90% points. Its count includes its share of the bonds, so a formally empty shell has one too.", "Energies are from the valence-band top, and states are counted down to −12 eV. A shell may have gaps between its marks, so its centre is a mean and needn't be a level. Weight in a distant band can pull a mark far out, and the centre too.", "The shares of the highest filled and the lowest empty state are means over any states that are degenerate with them. Those within 0.3 eV can differ, since a flatter band nearby can outweigh that state.", "The rest of the states lies in shells that aren't named, such as most elements' outer s, or in no orbital, as between the atoms.", "The remaining notes are on the crystal's structure and ground state.", "In a crystal of molecules, the gap in r²SCAN+rVV10 was typically 35 to 45% narrower than by G₀W₀ in our tests."], "caution": "Some of these results are doubtful; see the notes after them.", "structure": {"cell": {"a": 6.912, "b": 7.775, "c": 9.535, "alpha": 88.04, "beta": 84.09, "gamma": 91.72}, "sites": [["C", "2i", 0.0564, 0.3989, 0.3156], ["C", "2i", 0.0651, 0.0545, 0.7056], ["C", "2i", 0.0862, 0.4583, 0.4605], ["C", "2i", 0.2593, 0.0591, 0.8944], ["C", "2i", 0.2748, 0.643, 0.035], ["C", "2i", 0.3547, 0.9212, 0.6938], ["C", "2i", 0.4194, 0.5289, 0.9574], ["H", "2i", 0.0003, 0.185, 0.8937], ["H", "2i", 0.1046, 0.5986, 0.8388], ["H", "2i", 0.1302, 0.3457, 0.5194], ["H", "2i", 0.1316, 0.9301, 0.4413], ["H", "2i", 0.1914, 0.8297, 0.2775], ["H", "2i", 0.2147, 0.5461, 0.4464], ["H", "2i", 0.1824, 0.1843, 0.0762], ["H", "2i", 0.3386, 0.4181, 0.9228], ["H", "2i", 0.3606, 0.4227, 0.6574], ["H", "2i", 0.3987, 0.0762, 0.0739], ["H", "2i", 0.3917, 0.2057, 0.3317], ["H", "2i", 0.4731, 0.7871, 0.5246], ["H", "2i", 0.4807, 0.6003, 0.8612], ["H", "2i", 0.475, 0.6664, 0.2708], ["O", "2i", 0.0989, 0.5471, 0.7389], ["O", "2i", 0.1211, 0.6776, 0.9774], ["O", "2i", 0.1738, 0.3062, 0.2521], ["O", "2i", 0.3092, 0.7011, 0.151], ["O", "2i", 0.4559, 0.3349, 0.6443], ["N", "2i", 0.0966, 0.1077, 0.8365], ["N", "2i", 0.0989, 0.8994, 0.3426], ["N", "2i", 0.1933, 0.9605, 0.6317], ["N", "2i", 0.2791, 0.1076, 0.0236], ["N", "2i", 0.3915, 0.9662, 0.8243], ["N", "2i", 0.4878, 0.8292, 0.6227]], "relaxed_in": "r²SCAN+rVV10", "starting_structure": "a measured one from the Crystallography Open Database"}, "values": {"filled_shells": {"C 2p": {"electrons_per_atom": 2.2, "centre_eV": -5.43, "lower_mark_eV": -9.3, "upper_mark_eV": -2.5}, "H 1s": {"electrons_per_atom": 0.5, "centre_eV": -6.43, "lower_mark_eV": -10.1, "upper_mark_eV": -2.8}, "O 2p": {"electrons_per_atom": 4.8, "centre_eV": -3.21, "lower_mark_eV": -7.5, "upper_mark_eV": -0.6}, "N 2p": {"electrons_per_atom": 4.0, "centre_eV": -4.62, "lower_mark_eV": -10.1, "upper_mark_eV": -0.3}}, "shares_within_0.3_eV_of_the_valence_band_top_percent": {"N 2p": 76, "O 2p": 20, "C 2p": 2, "the rest": 1}, "shares_within_0.3_eV_of_the_conduction_band_bottom_percent": {"C 2p": 54, "N 2p": 32, "O 2p": 4, "H 1s": 2, "the rest": 8}, "shares_of_the_highest_filled_state_percent": {"N 2p": 89, "O 2p": 8, "C 2p": 1, "the rest": 1}, "shares_of_the_lowest_empty_state_percent": {"C 2p": 54, "N 2p": 27, "O 2p": 7, "H 1s": 4, "the rest": 9}}, "ground_state": {"method": "r²SCAN+rVV10", "program": "our DFT code", "energy_above_hull_meV_per_atom": 69, "magnetic_order": "none"}, "notes_on_the_results": {"notes": ["What a shell has below the lowest energy that is counted, as in the 2s bands of N, O and F, is left out, so its count can be short. That limit may run through a band here, so the marks and centres of H 1s and N 2p may depend on it.", "The remaining notes are on the crystal's structure and ground state.", "Its volume ends 8% smaller than in the measured structure from which it began. The calculation leaves out thermal and zero-point expansion."]}, "run_times": {"this_property": ["Our DFT code, r²SCAN+rVV10 single point with density of states (64 atoms, 48 k-points, 336-point k-mesh for the density of states): 1.9 min on 16 vCPUs (AMD EPYC)."]}}